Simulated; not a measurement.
{"formula": "Sc3HfAu4", "space_group": "R-3m", "property": "orbital make-up of the electronic states", "method": {"name": "r²SCAN, with Löwdin's projections of the states", "program": "our DFT code", "known_error": "In our tests on 61 crystals, our DFT code and VASP agreed within 0.05 eV on a centre and 1 point on a share nine times in ten, but another choice of orbitals often changes a share by 10 to 60% of itself, and typically moves a centre by 0.1 eV, or by 0.3 for an early metal's d and 0.7 for a metal's p."}, "notes": ["Our DFT code projects the states on free atoms' orbitals, made orthogonal by Löwdin's method, and our own script averages over energy, so counts and shares are approximate.", "A shell's centre is the mean energy of the middle 80% of its filled states, over all its element's atoms, and its marks are the means around their 10% and 90% points. Its count includes its share of the bonds, so a formally empty shell has one too.", "Energies are from the Fermi level, and states are counted down to −12 eV, or −17 for Sc 3d and Hf 5d. A shell may have gaps between its marks, so its centre is a mean and needn't be a level. Weight in a distant band can pull a mark far out, and the centre too.", "Densities of states are of both spins, and are converged to about 5%, except beside narrow peaks and in dips. Those at the Fermi level are averaged over about 0.1 eV, so beside a steep edge they take in its tail.", "The rest of the states lies in shells that aren't named, such as most elements' outer s, or in no orbital, as between the atoms. Most metals' empty p shells aren't projected on, so their neighbours' counts and shares take in part of that weight.", "The d shell of Sc is wide enough to take in part of the neighbours' states, so its weight in the filled states and at the Fermi level can be too high.", "These states are calculated without spin–orbit coupling, which would split Au 5d and Hf 5d."], "structure": {"cell": {"a": 4.791, "c": 23.47}, "sites": [["Sc", "3a", 0, 0, 0], ["Sc", "6c", 0, 0, 0.2526], ["Hf", "3b", 0, 0, 0.5], ["Au", "6c", 0, 0, 0.1287], ["Au", "6c", 0, 0, 0.3775]], "relaxed_in": "r²SCAN", "starting_structure": "a calculated one from the Alexandria database"}, "values": {"filled_shells": {"Sc 3d": {"electrons_per_atom": 1.8, "centre_eV": -2.47, "lower_mark_eV": -6.0, "upper_mark_eV": -0.2}, "Hf 5d": {"electrons_per_atom": 3.1, "centre_eV": -2.92, "lower_mark_eV": -6.3, "upper_mark_eV": -0.3}, "Au 5d": {"electrons_per_atom": 9.5, "centre_eV": -5.35, "lower_mark_eV": -6.2, "upper_mark_eV": -4.1}}, "states_at_the_fermi_level_per_eV_per_atom": 0.73, "mean_states_per_eV_per_atom_in_ranges_from_the_fermi_level": {"−1.5 to 0 eV": 0.56, "−0.3 to 0 eV": 0.61, "0 to 0.3 eV": 0.93, "0 to 1.5 eV": 1.12}, "shares_at_the_fermi_level_percent": {"Sc 3d": 49, "Hf 5d": 22, "Au 5d": 7, "the rest": 22}, "states_at_the_fermi_level_per_eV_per_atom_of_its_element": {"Sc 3d": 0.95, "Hf 5d": 1.25, "Au 5d": 0.11}}, "ground_state": {"method": "r²SCAN", "program": "our DFT code", "energy_above_hull_meV_per_atom": 46, "magnetic_order": "none"}, "notes_on_the_results": {"notes": ["Within 1.5 eV of the Fermi level the density of states, per eV and atom and averaged over about 0.1 eV, is highest (1.60) at +0.55 eV. It stays above half of that from +0.08 to +0.72 eV. Within 1.5 eV of the Fermi level it is lowest (0.49) at the lower end of that range."]}, "run_times": {"this_property": ["Our DFT code, r²SCAN single point with density of states (8 atoms, 9×9×9 k-mesh, 16×16×16 k-mesh for the density of states): 22 s on 16 vCPUs (AMD EPYC)."]}}